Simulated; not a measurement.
{"formula": "LiY(BH4)4", "space_group": "P-42m", "property": "band gap", "method": {"name": "HSE06, without phonons or spin–orbit coupling, but for the values that name the coupling", "program": "dft"}, "notes": ["HSE06's band edges were sought on its k-mesh, at points where the ground state's bands lie at or near their edges, and where its own levels pointed to a narrower gap. So a place that symmetry doesn't fix is usually taken from those bands, and is only rough.", "Coordinates of k are in the reciprocal axes of the conventional cell."], "structure": {"cell": {"a": 6.128, "c": 5.538}, "sites": [["Li", "1a", 0, 0, 0], ["Y", "1d", 0.5, 0.5, 0], ["B", "4n", 0.2517, 0.2517, 0.2197], ["H", "4n", 0.131, 0.131, 0.3258], ["H", "4n", 0.2344, 0.2344, 0.9974], ["H", "8o", 0.2131, 0.4442, 0.2664]], "relaxed_in": "r²SCAN+rVV10", "starting_structure": "a calculated one from the Materials Project"}, "values": {"band_gap_eV": 6.95, "gap_type": "indirect", "valence_top_at": "M", "conduction_bottom_at": "near k = (0.2, 0.07, 0)", "least_direct_gap_eV": 7.24, "least_direct_gap_at": "near k = (0.27, 0.2, 0)", "band_gap_with_spin_orbit_eV": 6.93}, "ground_state": {"method": "r²SCAN+rVV10", "program": "dft", "energy_above_hull_meV_per_atom": 15, "band_gap_eV": 6.03, "magnetic_order": "none"}, "notes_on_the_results": {"notes": ["The gap with spin–orbit coupling is HSE06's, less the 0.02 eV that the coupling takes from the gap in r²SCAN on this structure.", "The remaining notes are on the crystal's structure and ground state.", "The crystal's relaxation began in space group P-42c with 44 atoms in the primitive cell, and ended within 0.03 Å of the higher symmetry of space group P-42m."], "on_the_method": {"known_error": "In our tests on 19 crystals other than halides to which it gave over 6 eV, HSE06 missed the measured gap, mostly an edge of absorption, by 0.65 eV on average, and was usually too narrow."}}, "run_times": {"this_property": ["HSE06 single point with band energies (22 atoms, 36 k-points, bands at 8 k-points): 15 s on 16 vCPUs (AMD EPYC).", "r²SCAN single point, 2 runs (22 atoms): 7 s (180 k-points) and 8 s (48 k-points) on 4 vCPUs (AMD EPYC).", "r²SCAN single point with band energies (22 atoms, 48 k-points, bands at 55 k-points): 8 s on 16 vCPUs (AMD EPYC).", "r²SCAN single point with band energies, 2 runs (22 atoms, 48 k-points): 10 s (bands at 30 k-points) and 10 s (bands at 23 k-points) on 4 vCPUs (AMD EPYC).", "r²SCAN+SOC single point with band energies (22 atoms, 48 k-points, with a search for the band edges over many further k-points): 15 s on 16 vCPUs (AMD EPYC).", "Together these used 12 vCPU-minutes.", "Of these, the runs added for a study of the band edges with spin–orbit coupling (methods run: r²SCAN, r²SCAN+SOC) used 8.5 vCPU-minutes.", "A calculation may also rest on runs that weren't added for it."]}}